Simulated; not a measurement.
{"material": "amorphous Al₂Hf₂O₇ on Ge", "family": "amorphous insulators on silicon, germanium and other cubic channels", "design": {"channel": "Ge", "host": "Hf", "guest": "Al", "share": 0.5, "nitrogen": 0}, "what": "one periodic stack of amorphous Al₂Hf₂O₇ and Ge(001), with two interfaces", "formula": "Al24Hf24Ge88O100", "method": "A stack is periodic, with two abrupt interfaces on Ge(001), and has no native oxide, interlayer, hydrogen or fixed charge. The insulator has just enough extra anions to take the electrons of the faces' cut bonds. The insulator was melted and quenched between the faces by the learned potential PET-MAD, with every mass set to 25 u, under restraints that keep the channel whole, its back bonds free of anions, the anions apart and the film unpolarised. Then r²SCAN relaxed it for up to about eight steps at one k-point, with the channel's inner planes held, and lined up the two sides by the potentials at their atoms. The insulator's edges are medians over 6 cells of the glass alone, which PET-MAD quenched and r²SCAN relaxed. They are from PBE0 with 1/ε∞ of exact exchange, in one snapshot of PET-MAD's zero-point and 300 K vibrations. The channel's edges are HSE06's at r²SCAN's lattice, with the valence edge raised as spin–orbit coupling raises r²SCAN's. The code is our DFT code, but for the channel's lattice and spin–orbit shift and the glass's ε∞, which are VASP's.", "check_against_measurements": {"summary": "This method failed its check, against internal photoemission from one group on 12 channels and photoemission from seven groups on silicon. Between channels, a change in the insulator's conduction edge over the channel's valence edge was 0.68 eV off (root mean square), where 0.5 was allowed and predicting no change gives 0.70. A change of insulator was 0.69 eV off for electrons, against 0.64, and 0.87 for holes, against 0.92. Without silica, both were about twice as far off as predicting no change. Against internal photoemission, the conduction edges of insulators other than silica lay 0.5 eV too low on silicon, on average, and 0.5 eV too high on germanium. Barriers for holes were 0.7 eV too high on average, and Al₂O₃'s and HfO₂'s on silicon 0.9 to 2.3 eV too high. Nine of the alloy channels weren't compared, SiGe among them. The channel's gap, which the barrier for electrons subtracts, is unchecked, as are the density, the permittivity and the bonds.", "properties": {}}, "caveats": ["The potential feels no long-range field, and it sets where the ions near the interface end up, and so the interface's dipole. Melting eight pairs again in r²SCAN moved their mean barriers by up to 0.7 eV, and the standard errors leave that out.", "A stack has a gap if r²SCAN gives it over 0.3 eV at its one k-point. The others are averaged in, and the mean is unsound if they are the majority.", "By our own rule, a cell is partly crystallised if its cations' strongest Bragg peak is over half a perfect crystal's. Glassy ones have 0.15 to 0.4 of it, and some lie between.", "The hybrid's gaps of these glasses can miss those of real films by about 2 eV either way. Silica's is 9.9 eV against a measured 8.9 (Afanas'ev and Stesmans, 2000)."], "against_photoemission": "This very pair wasn't compared. In the check's Al₂O₃ on Ge, the insulator's conduction edge over the channel's valence edge is 0.58 eV above one group's measured value, and the barrier for holes is 0.48 eV above what follows from that group's gap of the insulator. In the check's HfO₂ on Ge, the insulator's conduction edge over the channel's valence edge is 0.52 eV above one group's measured value, and the barrier for holes is within 0.1 eV of what follows from that group's gap of the insulator. In the check's Hf₂La₂O₇ on Ge, the insulator's conduction edge over the channel's valence edge is 0.71 eV above one group's measured value, and the barrier for holes is 0.65 eV below what follows from that group's gap of the insulator. This design may miss by another amount.", "this_stack": {"electron_barrier_ev": 2.441, "hole_barrier_ev": 3.583, "r2scan_gap_at_one_k_point_ev": 0.871}, "mean_of_all_stacks": {"electron_barrier_ev": 3.078, "hole_barrier_ev": 2.946, "percent_with_a_gap": 90.0}, "partly_crystallised": false, "strongest_bragg_peak_of_the_cations": 0.21, "mean_atom_of_the_channel_faces": {"bonds_to_insulator_anions": 2.125, "bonds_to_insulator_cations": 0.062, "bonds_along_the_face": 0.0, "share_with_under_four_bonds": 0.0}, "largest_force_left_ev_angstrom": 0.067, "quench_ps": 13.8, "structure_from_learned_potential": {"lattice_angstrom": [[11.361, 0.0, 0.0], [0.0, 11.361, 0.0], [0.0, 0.0, 31.314]], "sites_fractional": [["Ge", 0.0085, 0.0104, 0.4481], ["Ge", 0.2467, 0.2382, 0.4542], ["Ge", 0.9709, 0.4554, 0.4644], ["Ge", 0.2653, 0.7645, 0.4516], ["Ge", 0.479, 0.9834, 0.4622], ["Ge", 0.7586, 0.2524, 0.4516], ["Ge", 0.4745, 0.4686, 0.4518], ["Ge", 0.743, 0.7533, 0.448], ["Ge", 0.1178, 0.3708, 0.4124], ["Ge", 0.3756, 0.1165, 0.4105], ["Ge", 0.1218, 0.8678, 0.4067], ["Ge", 0.3741, 0.62, 0.4085], ["Ge", 0.6233, 0.3686, 0.4079], ["Ge", 0.8711, 0.1238, 0.4049], ["Ge", 0.615, 0.881, 0.4087], ["Ge", 0.8713, 0.608, 0.4141], ["Ge", 0.0004, 0.2501, 0.363], ["Ge", 0.2486, 0.9973, 0.3635], ["Ge", 0.9927, 0.7384, 0.3654], ["Ge", 0.2433, 0.4964, 0.365], ["Ge", 0.4969, 0.2441, 0.364], ["Ge", 0.7445, 0.998, 0.3628], ["Ge", 0.4976, 0.7491, 0.3636], ["Ge", 0.7477, 0.4967, 0.364], ["Ge", 0.125, 0.125, 0.3175], ["Ge", 0.375, 0.375, 0.3175], ["Ge", 0.125, 0.625, 0.3175], ["Ge", 0.375, 0.875, 0.3175], ["Ge", 0.625, 0.125, 0.3175], ["Ge", 0.875, 0.375, 0.3175], ["Ge", 0.625, 0.625, 0.3175], ["Ge", 0.875, 0.875, 0.3175], ["Ge", 0.0, 0.0, 0.2721], ["Ge", 0.25, 0.25, 0.2721], ["Ge", 0.0, 0.5, 0.2721], ["Ge", 0.25, 0.75, 0.2721], ["Ge", 0.5, 0.0, 0.2721], ["Ge", 0.75, 0.25, 0.2721], ["Ge", 0.5, 0.5, 0.2721], ["Ge", 0.75, 0.75, 0.2721], ["Ge", 0.125, 0.375, 0.2268], ["Ge", 0.375, 0.125, 0.2268], ["Ge", 0.125, 0.875, 0.2268], ["Ge", 0.375, 0.625, 0.2268], ["Ge", 0.625, 0.375, 0.2268], ["Ge", 0.875, 0.125, 0.2268], ["Ge", 0.625, 0.875, 0.2268], ["Ge", 0.875, 0.625, 0.2268], ["Ge", 0.0, 0.25, 0.1814], ["Ge", 0.25, 0.0, 0.1814], ["Ge", 0.0, 0.75, 0.1814], ["Ge", 0.25, 0.5, 0.1814], ["Ge", 0.5, 0.25, 0.1814], ["Ge", 0.75, 0.0, 0.1814], ["Ge", 0.5, 0.75, 0.1814], ["Ge", 0.75, 0.5, 0.1814], ["Ge", 0.125, 0.125, 0.1361], ["Ge", 0.375, 0.375, 0.1361], ["Ge", 0.125, 0.625, 0.1361], ["Ge", 0.375, 0.875, 0.1361], ["Ge", 0.625, 0.125, 0.1361], ["Ge", 0.875, 0.375, 0.1361], ["Ge", 0.625, 0.625, 0.1361], ["Ge", 0.875, 0.875, 0.1361], ["Ge", 0.0025, 0.9945, 0.09], ["Ge", 0.2584, 0.2433, 0.095], ["Ge", 0.9987, 0.4992, 0.0907], ["Ge", 0.254, 0.7478, 0.0896], ["Ge", 0.5028, 0.0024, 0.0873], ["Ge", 0.7537, 0.2461, 0.0869], ["Ge", 0.5118, 0.4946, 0.0908], ["Ge", 0.7516, 0.7503, 0.0876], ["Ge", 0.1323, 0.3666, 0.0545], ["Ge", 0.3895, 0.1476, 0.0454], ["Ge", 0.1291, 0.8703, 0.0437], ["Ge", 0.3943, 0.628, 0.0482], ["Ge", 0.634, 0.377, 0.0404], ["Ge", 0.8852, 0.1192, 0.0422], ["Ge", 0.6364, 0.8841, 0.0392], ["Ge", 0.8787, 0.6193, 0.0422], ["Ge", 0.0415, 0.2301, 0.0052], ["Ge", 0.2475, 0.0241, 0.0093], ["Ge", 0.9988, 0.744, 0.9952], ["Ge", 0.2693, 0.4839, 0.0147], ["Ge", 0.4956, 0.2857, 0.9888], ["Ge", 0.7985, 0.9718, 0.9921], ["Ge", 0.5218, 0.7412, 0.9964], ["Ge", 0.7416, 0.5171, 0.9914], ["O", 0.1238, 0.1177, 0.4658], ["O", 0.1712, 0.3618, 0.7836], ["O", 0.1031, 0.4424, 0.6954], ["O", 0.3488, 0.7552, 0.8403], ["O", 0.4111, 0.7834, 0.7487], ["O", 0.731, 0.6329, 0.7901], ["O", 0.2127, 0.9711, 0.562], ["Hf", 0.9586, 0.4945, 0.6529], ["O", 0.6382, 0.7001, 0.4844], ["O", 0.2196, 0.7791, 0.6917], ["Hf", 0.1215, 0.483, 0.8392], ["O", 0.259, 0.2365, 0.9123], ["O", 0.5368, 0.3742, 0.9394], ["O", 0.485, 0.7739, 0.6596], ["Al", 0.425, 0.618, 0.8419], ["Al", 0.649, 0.51, 0.8074], ["Al", 0.0424, 0.1828, 0.842], ["O", 0.8966, 0.2436, 0.8268], ["Hf", 0.1092, 0.9842, 0.6269], ["O", 0.7598, 0.725, 0.889], ["O", 0.6449, 0.1332, 0.7892], ["O", 0.1993, 0.1605, 0.8308], ["O", 0.8996, 0.7661, 0.8223], ["O", 0.7438, 0.5896, 0.555], ["Hf", 0.2879, 0.2006, 0.7752], ["Al", 0.8393, 0.6855, 0.5795], ["O", 0.7867, 0.9213, 0.6751], ["Hf", 0.6548, 0.0832, 0.543], ["Hf", 0.462, 0.4048, 0.6186], ["Al", 0.2584, 0.4446, 0.6844], ["O", 0.3179, 0.5414, 0.6453], ["O", 0.2596, 0.7194, 0.588], ["O", 0.4127, 0.1422, 0.7222], ["O", 0.7801, 0.1843, 0.6555], ["O", 0.3308, 0.526, 0.7266], ["O", 0.601, 0.3652, 0.6492], ["O", 0.2946, 0.5252, 0.8231], ["O", 0.3358, 0.9377, 0.9765], ["Al", 0.5744, 0.2275, 0.9063], ["Hf", 0.1187, 0.1074, 0.5331], ["O", 0.494, 0.7848, 0.5601], ["O", 0.8375, 0.4221, 0.6911], ["Al", 0.1051, 0.2546, 0.9172], ["O", 0.7802, 0.853, 0.7657], ["O", 0.2595, 0.4505, 0.5565], ["O", 0.1881, 0.1872, 0.7208], ["O", 0.9692, 0.2577, 0.7414], ["O", 0.3886, 0.0704, 0.8061], ["O", 0.5235, 0.1627, 0.9562], ["O", 0.2445, 0.7531, 0.9198], ["Al", 0.8762, 0.8895, 0.5197], ["O", 0.0724, 0.3283, 0.8669], ["O", 0.7688, 0.5059, 0.9361], ["O", 0.1064, 0.6646, 0.8564], ["O", 0.3484, 0.3824, 0.9793], ["O", 0.1395, 0.119, 0.983], ["Hf", 0.9334, 0.687, 0.8828], ["O", 0.4454, 0.2841, 0.8726], ["O", 0.3122, 0.9532, 0.8879], ["O", 0.0116, 0.8636, 0.8888], ["O", 0.8012, 0.0265, 0.9398], ["O", 0.5003, 0.5359, 0.7969], ["O", 0.3654, 0.3619, 0.4699], ["Hf", 0.3838, 0.8835, 0.7981], ["O", 0.3656, 0.8739, 0.4761], ["O", 0.0078, 0.0533, 0.5827], ["O", 0.9993, 0.5129, 0.7767], ["O", 0.4519, 0.3032, 0.5685], ["O", 0.6115, 0.0077, 0.6131], ["Hf", 0.8953, 0.6542, 0.7636], ["O", 0.2565, 0.2261, 0.5135], ["Hf", 0.5806, 0.8323, 0.6132], ["Al", 0.8645, 0.7784, 0.6584], ["Al", 0.7249, 0.3237, 0.6771], ["O", 0.0354, 0.4784, 0.5139], ["O", 0.6276, 0.0422, 0.7077], ["Al", 0.6216, 0.0382, 0.8338], ["O", 0.4461, 0.5519, 0.8938], ["O", 0.8535, 0.0611, 0.75], ["O", 0.4964, 0.0258, 0.5155], ["Al", 0.7018, 0.0509, 0.6563], ["Hf", 0.7042, 0.7888, 0.8274], ["O", 0.8631, 0.3457, 0.4773], ["Hf", 0.95, 0.9259, 0.7822], ["Hf", 0.3505, 0.124, 0.8699], ["O", 0.9258, 0.7829, 0.5529], ["O", 0.0189, 0.6716, 0.9421], ["O", 0.2056, 0.4913, 0.9021], ["O", 0.5693, 0.6928, 0.8519], ["Hf", 0.1829, 0.8263, 0.8616], ["O", 0.8576, 0.847, 0.4659], ["O", 0.7447, 0.3862, 0.8001], ["O", 0.0258, 0.7763, 0.7545], ["O", 0.7412, 0.7689, 0.6166], ["O", 0.9894, 0.0358, 0.8272], ["Al", 0.3557, 0.3498, 0.5285], ["Al", 0.3566, 0.856, 0.9314], ["O", 0.4084, 0.3193, 0.7751], ["O", 0.5363, 0.0896, 0.876], ["Hf", 0.9025, 0.0014, 0.8892], ["Al", 0.0965, 0.4133, 0.5591], ["Al", 0.5615, 0.1591, 0.7392], ["O", 0.0144, 0.8563, 0.6593], ["O", 0.1008, 0.5042, 0.6062], ["Al", 0.0557, 0.3905, 0.7471], ["O", 0.7387, 0.9412, 0.5362], ["O", 0.0198, 0.1326, 0.8975], ["Al", 0.0904, 0.8409, 0.7095], ["Al", 0.1704, 0.6206, 0.9316], ["O", 0.4881, 0.7747, 0.9418], ["O", 0.8682, 0.6795, 0.7032], ["O", 0.5023, 0.4928, 0.5065], ["O", 0.1933, 0.5868, 0.9845], ["Hf", 0.5843, 0.6196, 0.539], ["Hf", 0.8009, 0.2328, 0.7717], ["O", 0.9163, 0.6474, 0.6263], ["O", 0.6689, 0.2696, 0.7267], ["O", 0.018, 0.1188, 0.6589], ["O", 0.9138, 0.3738, 0.6125], ["O", 0.9849, 0.9996, 0.5051], ["Hf", 0.3135, 0.827, 0.5451], ["O", 0.9363, 0.5181, 0.8641], ["O", 0.2535, 0.0563, 0.6488], ["O", 0.6232, 0.626, 0.9772], ["O", 0.7602, 0.966, 0.849], ["O", 0.5648, 0.9032, 0.8127], ["O", 0.6729, 0.4888, 0.863], ["O", 0.0629, 0.9844, 0.7329], ["O", 0.7831, 0.1721, 0.5708], ["Al", 0.0386, 0.1328, 0.7145], ["O", 0.226, 0.7258, 0.5041], ["Al", 0.3051, 0.1685, 0.6817], ["Hf", 0.9162, 0.2021, 0.607], ["Al", 0.2401, 0.5699, 0.5964], ["O", 0.2051, 0.8987, 0.8054], ["Hf", 0.8138, 0.3752, 0.8643], ["Hf", 0.6213, 0.6054, 0.9077], ["Hf", 0.3667, 0.3981, 0.9122], ["Al", 0.7473, 0.9607, 0.7283], ["O", 0.8875, 0.8459, 0.979], ["O", 0.0245, 0.3151, 0.9589], ["O", 0.3271, 0.3164, 0.663], ["O", 0.5052, 0.553, 0.5914], ["O", 0.7206, 0.2548, 0.8914], ["O", 0.0655, 0.259, 0.563], ["Al", 0.3696, 0.466, 0.7778], ["O", 0.6798, 0.1682, 0.488], ["Hf", 0.3657, 0.6988, 0.6971]]}, "structure_after_r2scan": {"lattice_angstrom": [[11.361, 0.0, 0.0], [0.0, 11.361, 0.0], [0.0, 0.0, 31.314]], "sites_fractional": [["Ge", 0.0125, 0.0188, 0.4468], ["Ge", 0.2482, 0.2474, 0.4527], ["Ge", 0.9705, 0.4608, 0.461], ["Ge", 0.264, 0.7689, 0.45], ["Ge", 0.4773, 0.988, 0.4596], ["Ge", 0.7592, 0.2591, 0.4497], ["Ge", 0.4751, 0.4778, 0.4506], ["Ge", 0.7394, 0.7507, 0.4479], ["Ge", 0.1173, 0.3738, 0.4111], ["Ge", 0.3745, 0.1223, 0.4102], ["Ge", 0.1203, 0.8718, 0.4064], ["Ge", 0.3734, 0.6255, 0.4077], ["Ge", 0.6229, 0.3744, 0.4074], ["Ge", 0.8711, 0.1268, 0.4047], ["Ge", 0.617, 0.8828, 0.409], ["Ge", 0.8695, 0.6116, 0.4131], ["Ge", 0.0012, 0.2511, 0.362], ["Ge", 0.2499, 0.9993, 0.3629], ["Ge", 0.9929, 0.7403, 0.3646], ["Ge", 0.2444, 0.4981, 0.364], ["Ge", 0.4978, 0.2464, 0.3633], ["Ge", 0.7455, 0.9989, 0.3622], ["Ge", 0.4996, 0.7521, 0.3629], ["Ge", 0.749, 0.4987, 0.3627], ["Ge", 0.125, 0.125, 0.3175], ["Ge", 0.375, 0.375, 0.3175], ["Ge", 0.125, 0.625, 0.3175], ["Ge", 0.375, 0.875, 0.3175], ["Ge", 0.625, 0.125, 0.3175], ["Ge", 0.875, 0.375, 0.3175], ["Ge", 0.625, 0.625, 0.3175], ["Ge", 0.875, 0.875, 0.3175], ["Ge", 0.0, 0.0, 0.2721], ["Ge", 0.25, 0.25, 0.2721], ["Ge", 0.0, 0.5, 0.2721], ["Ge", 0.25, 0.75, 0.2721], ["Ge", 0.5, 0.0, 0.2721], ["Ge", 0.75, 0.25, 0.2721], ["Ge", 0.5, 0.5, 0.2721], ["Ge", 0.75, 0.75, 0.2721], ["Ge", 0.125, 0.375, 0.2268], ["Ge", 0.375, 0.125, 0.2268], ["Ge", 0.125, 0.875, 0.2268], ["Ge", 0.375, 0.625, 0.2268], ["Ge", 0.625, 0.375, 0.2268], ["Ge", 0.875, 0.125, 0.2268], ["Ge", 0.625, 0.875, 0.2268], ["Ge", 0.875, 0.625, 0.2268], ["Ge", 0.0, 0.25, 0.1814], ["Ge", 0.25, 0.0, 0.1814], ["Ge", 0.0, 0.75, 0.1814], ["Ge", 0.25, 0.5, 0.1814], ["Ge", 0.5, 0.25, 0.1814], ["Ge", 0.75, 0.0, 0.1814], ["Ge", 0.5, 0.75, 0.1814], ["Ge", 0.75, 0.5, 0.1814], ["Ge", 0.125, 0.125, 0.1361], ["Ge", 0.375, 0.375, 0.1361], ["Ge", 0.125, 0.625, 0.1361], ["Ge", 0.375, 0.875, 0.1361], ["Ge", 0.625, 0.125, 0.1361], ["Ge", 0.875, 0.375, 0.1361], ["Ge", 0.625, 0.625, 0.1361], ["Ge", 0.875, 0.875, 0.1361], ["Ge", 0.0007, 0.9952, 0.0903], ["Ge", 0.257, 0.2452, 0.0952], ["Ge", 0.996, 0.5003, 0.0912], ["Ge", 0.2512, 0.7497, 0.0902], ["Ge", 0.5003, 0.0058, 0.0878], ["Ge", 0.7506, 0.2486, 0.0873], ["Ge", 0.5095, 0.4979, 0.0904], ["Ge", 0.7495, 0.7511, 0.0874], ["Ge", 0.1296, 0.3691, 0.0548], ["Ge", 0.3857, 0.1487, 0.0447], ["Ge", 0.1256, 0.8707, 0.0436], ["Ge", 0.389, 0.6308, 0.048], ["Ge", 0.6285, 0.378, 0.0391], ["Ge", 0.8828, 0.1224, 0.043], ["Ge", 0.6313, 0.8867, 0.0394], ["Ge", 0.8746, 0.6186, 0.0414], ["Ge", 0.0402, 0.2309, 0.0063], ["Ge", 0.2429, 0.0245, 0.0103], ["Ge", 0.9894, 0.7497, 0.9963], ["Ge", 0.261, 0.4906, 0.0149], ["Ge", 0.4856, 0.2915, 0.9884], ["Ge", 0.7927, 0.9772, 0.9938], ["Ge", 0.5148, 0.7462, 0.9971], ["Ge", 0.7338, 0.5212, 0.9906], ["O", 0.1267, 0.1233, 0.4649], ["O", 0.1466, 0.3765, 0.7842], ["O", 0.0917, 0.4576, 0.694], ["O", 0.3366, 0.7709, 0.8395], ["O", 0.3936, 0.8005, 0.7469], ["O", 0.7154, 0.6497, 0.791], ["O", 0.2116, 0.9849, 0.5604], ["Hf", 0.9515, 0.5053, 0.6494], ["O", 0.6268, 0.6888, 0.4802], ["O", 0.2075, 0.8076, 0.6892], ["Hf", 0.1066, 0.4979, 0.8388], ["O", 0.2447, 0.2494, 0.9117], ["O", 0.5255, 0.3832, 0.939], ["O", 0.4735, 0.7922, 0.6577], ["Al", 0.4112, 0.6336, 0.8425], ["Al", 0.6349, 0.5255, 0.8073], ["Al", 0.0276, 0.2002, 0.8418], ["O", 0.8839, 0.262, 0.8256], ["Hf", 0.1017, 0.997, 0.6256], ["O", 0.7476, 0.7375, 0.8892], ["O", 0.6289, 0.1493, 0.7878], ["O", 0.1842, 0.1779, 0.8307], ["O", 0.8858, 0.7837, 0.8222], ["O", 0.7326, 0.6104, 0.5562], ["Hf", 0.2714, 0.2198, 0.7751], ["Al", 0.8315, 0.703, 0.5804], ["O", 0.7749, 0.9395, 0.6749], ["Hf", 0.6503, 0.0925, 0.5407], ["Hf", 0.4493, 0.4154, 0.6176], ["Al", 0.2468, 0.4642, 0.6834], ["O", 0.3053, 0.5615, 0.6446], ["O", 0.2552, 0.7361, 0.5864], ["O", 0.4005, 0.1642, 0.7217], ["O", 0.7715, 0.1995, 0.6535], ["O", 0.3167, 0.5475, 0.7255], ["O", 0.5889, 0.3755, 0.6475], ["O", 0.2788, 0.5443, 0.8218], ["O", 0.3334, 0.9403, 0.9771], ["Al", 0.5607, 0.2397, 0.9051], ["Hf", 0.1182, 0.1206, 0.5317], ["O", 0.4909, 0.795, 0.558], ["O", 0.8268, 0.4391, 0.687], ["Al", 0.0916, 0.2697, 0.9168], ["O", 0.7644, 0.869, 0.7658], ["O", 0.2563, 0.4658, 0.5546], ["O", 0.1748, 0.2054, 0.7198], ["O", 0.9527, 0.2739, 0.7386], ["O", 0.3703, 0.0855, 0.8049], ["O", 0.5095, 0.1708, 0.9541], ["O", 0.2358, 0.7627, 0.9194], ["Al", 0.8745, 0.8988, 0.5192], ["O", 0.0563, 0.3447, 0.8677], ["O", 0.7587, 0.5132, 0.9347], ["O", 0.0932, 0.68, 0.8558], ["O", 0.339, 0.3886, 0.9794], ["O", 0.1354, 0.1189, 0.9839], ["Hf", 0.9216, 0.7024, 0.8827], ["O", 0.4313, 0.2966, 0.8723], ["O", 0.3026, 0.9654, 0.8887], ["O", 0.9983, 0.8797, 0.8889], ["O", 0.7933, 0.0322, 0.9413], ["O", 0.4868, 0.5553, 0.797], ["O", 0.3637, 0.3703, 0.4662], ["Hf", 0.3688, 0.8985, 0.7971], ["O", 0.3642, 0.8793, 0.4739], ["O", 0.0049, 0.0663, 0.5808], ["O", 0.9792, 0.5314, 0.7735], ["O", 0.444, 0.3146, 0.5677], ["O", 0.6034, 0.0216, 0.611], ["Hf", 0.8777, 0.6746, 0.7628], ["O", 0.2532, 0.2428, 0.5118], ["Hf", 0.5726, 0.8471, 0.6117], ["Al", 0.8521, 0.7972, 0.6587], ["Al", 0.7155, 0.3378, 0.6749], ["O", 0.035, 0.4886, 0.5103], ["O", 0.6143, 0.0591, 0.7059], ["Al", 0.6076, 0.0528, 0.8322], ["O", 0.4331, 0.5628, 0.8934], ["O", 0.8356, 0.0762, 0.7508], ["O", 0.4932, 0.0318, 0.5131], ["Al", 0.6919, 0.0669, 0.6548], ["Hf", 0.6894, 0.8037, 0.828], ["O", 0.8638, 0.3517, 0.4754], ["Hf", 0.9346, 0.9432, 0.7822], ["Hf", 0.3364, 0.1367, 0.8695], ["O", 0.9223, 0.801, 0.5563], ["O", 0.0099, 0.6835, 0.9419], ["O", 0.1935, 0.5038, 0.901], ["O", 0.5544, 0.7095, 0.8534], ["Hf", 0.1705, 0.8407, 0.8622], ["O", 0.8547, 0.8388, 0.4683], ["O", 0.7291, 0.4015, 0.7997], ["O", 0.0109, 0.7948, 0.7533], ["O", 0.7329, 0.7869, 0.6168], ["O", 0.9746, 0.0536, 0.8269], ["Al", 0.359, 0.3716, 0.5256], ["Al", 0.3502, 0.8634, 0.9308], ["O", 0.3869, 0.3417, 0.7756], ["O", 0.5215, 0.1027, 0.8741], ["Hf", 0.8887, 0.0174, 0.8891], ["Al", 0.0944, 0.4258, 0.5561], ["Al", 0.5501, 0.1755, 0.7373], ["O", 0.0006, 0.8743, 0.659], ["O", 0.0941, 0.5191, 0.6029], ["Al", 0.0374, 0.4087, 0.7456], ["O", 0.7349, 0.9514, 0.5336], ["O", 0.0054, 0.1482, 0.8973], ["Al", 0.0768, 0.8622, 0.7093], ["Al", 0.1603, 0.6312, 0.9317], ["O", 0.4807, 0.7775, 0.9418], ["O", 0.8442, 0.7036, 0.7037], ["O", 0.4867, 0.4963, 0.5075], ["O", 0.1839, 0.5915, 0.9839], ["Hf", 0.5733, 0.6293, 0.5383], ["Hf", 0.7875, 0.2486, 0.771], ["O", 0.9061, 0.6621, 0.6276], ["O", 0.6587, 0.2859, 0.725], ["O", 0.0081, 0.133, 0.657], ["O", 0.9067, 0.3868, 0.6087], ["O", 0.9831, 0.0078, 0.5034], ["Hf", 0.31, 0.8408, 0.5427], ["O", 0.9225, 0.5344, 0.8623], ["O", 0.2421, 0.0745, 0.6482], ["O", 0.6169, 0.6321, 0.9776], ["O", 0.7451, 0.9824, 0.8489], ["O", 0.5495, 0.9175, 0.8119], ["O", 0.658, 0.5041, 0.8626], ["O", 0.0472, 0.0049, 0.7327], ["O", 0.7783, 0.1806, 0.5691], ["Al", 0.0265, 0.1512, 0.7125], ["O", 0.225, 0.7338, 0.503], ["Al", 0.2927, 0.1871, 0.6812], ["Hf", 0.9111, 0.2149, 0.6044], ["Al", 0.234, 0.5862, 0.5939], ["O", 0.1898, 0.9134, 0.806], ["Hf", 0.7979, 0.3919, 0.8643], ["Hf", 0.6079, 0.6193, 0.9083], ["Hf", 0.3546, 0.4089, 0.9126], ["Al", 0.7316, 0.9759, 0.7279], ["O", 0.8776, 0.8498, 0.9805], ["O", 0.0182, 0.3205, 0.9613], ["O", 0.3144, 0.3351, 0.6621], ["O", 0.4917, 0.5635, 0.5901], ["O", 0.7074, 0.2661, 0.8898], ["O", 0.0615, 0.272, 0.5615], ["Al", 0.3564, 0.4898, 0.7768], ["O", 0.6772, 0.1791, 0.4866], ["Hf", 0.3503, 0.7198, 0.6942]]}, "definitions": "The barrier for holes is the channel's valence edge less the insulator's, and that for electrons is the insulator's conduction edge less the channel's. By our own rule, the glass's valence edge passes over one filled level for every 20 anions, which in oxides usually puts it 0.2 to 0.7 eV under the highest, and with nitrogen can put it further. Its conduction edge passes over up to as many empty levels that are spread over fewer than ten atoms.", "run_times": ["r²SCAN and HSE06 on the channel's crystal in our DFT code (8 atoms): 44 s on 16 vCPUs (Intel Xeon).", "melt, quench and vibrations of the glass with PET-MAD, 6 runs (110 atoms): 1,183 to 3,055 s each on 4 vCPUs (AMD EPYC, Intel Xeon).", "r²SCAN relaxation of the glass in our DFT code, 6 runs (110 atoms): 103 to 421 s each on 16 vCPUs (AMD EPYC, Intel Xeon).", "levels of the glass in our DFT code, once with HSE06 and twice with dielectric-dependent PBE0, 6 runs (110 atoms): 289 to 497 s each on 16 vCPUs (AMD EPYC).", "melt and quench of the insulator on the channel with PET-MAD, 10 runs (236 atoms): 533 to 1,463 s each on 16 vCPUs (AMD EPYC, Intel Xeon).", "r²SCAN relaxation of the stack in our DFT code, 10 runs (236 atoms): 237 to 532 s each on 16 vCPUs (AMD EPYC, Intel Xeon)."]}